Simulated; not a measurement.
{"material": "Hg₀.₀₆₂₅Mg₀.₉₃₇₅S₀.₉₃₇₅Te₀.₀₆₂₅/In₀.₄₃₇₅Al₀.₅₆₂₅P on Ge(110)", "family": "junctions between semiconductors of different families", "design": {"substrate": "Ge", "face": "110", "first": "Hg0.0625Mg0.9375S0.9375Te0.0625", "second": "In0.4375Al0.5625P"}, "junction": "Hg₀.₀₆₂₅Mg₀.₉₃₇₅S₀.₉₃₇₅Te₀.₀₆₂₅/In₀.₄₃₇₅Al₀.₅₆₂₅P on Ge(110)", "substrate": "Ge", "face": "110", "method": "VASP 6.6.1, with our DFT code for larger cells. Each layer is strained to the substrate's lattice and relaxed in r²SCAN+rVV10. Its band edges are HSE06's, plus the shift that spin–orbit coupling gives the valence edge in r²SCAN. A superlattice of the two, relaxed in r²SCAN, lines them up. An alloy's conduction edge is the centre of its lowest unfolded valley. An alloy's valence edge comes from the centre of its cell's three top levels, split again by the standard three-band formula, with its parents' calculated splitting under this strain and the cell's own strength of spin–orbit coupling. For both layers, our DFT code then relaxed the small cell and several random ones of 256 atoms in r²SCAN+rVV10, under the same strain, and calculated their levels in HSE06. The random cells' mean edges take the place of the small cell's. They are lined up with that cell by the mean potential at their atoms. The two programs' energies are matched at the small cell's highest filled and lowest empty levels, and our DFT code's unfolded weights are scaled to match VASP's in the small cell. The superlattice, the spin–orbit shift and the structures that are shown are the small cell's. In each random cell, the top levels that the strain leaves within 0.1 eV of the highest are averaged and split again, and a valley's centre leaves out levels over 1 eV above its median.", "check_against_measurements": {"summary": "Against 14 measured junctions between families, the barrier for holes missed by 0.38 eV on average and by up to 0.75. Ten have germanium or its tin alloy as one side, six of them from one laboratory, and all ten steps came out too large in size. Only two join a III–V to a II–VI, and both came out about 0.2 eV too small. The other two, with silicon and copper chloride, came out 0.6 eV too small, and silicon-rich layers were left out of these rules after that was seen. Ten were measured on (001), where the offset depends on the interface's make-up, and all were calculated on (110). Barriers for electrons missed by 0.34 on average, their changes were no better than predicting none, and the gaps weren't scored.", "properties": {"barrier for holes": {"bar": "missed, with values 0.38 eV off on average against a bar of 0.34, though its error in a change is 0.17 where predicting no change has 0.49", "least_change_taken_as_resolved": "0.65 eV"}}, "failed": {"barrier for electrons": "an error in a change of 0.34 eV, against a bar of 0.17 and 0.33 for predicting no change"}}, "limits": "The atoms are at rest and the interfaces abrupt. Each layer is taken as coherent and uniform, whether or not it could be grown so. This method's gaps are mostly too small, by up to about 0.3 eV in cubic III–V compounds, 0.5 in cubic II–VI ones and 0.9 in ZnO, so it can close a narrow gap that is really open. Real interfaces between families mix and dope each other, which is left out. The random cells' standard errors are only from the scatter between them, and their edges aren't known to have converged with their size. A widely spread valley's centre is only a rough stand-in for a band edge, since real states lie below it. It depends a little on how the two programs' energies are matched, and on how far up its levels are counted. In the first layer, counting them up to 1.6 eV, with a weight that falls from 1.2 eV, would raise the conduction edge by 0.17 eV (6% of its gap). Alloys of very unlike anions can have partly localised states above their valence edge. The first layer's valence edge, and so its gap and the barrier for holes, are less sure than usual, since the top levels of its random cells are partly localised, with under 30% of a Γ state's weight on average. The edge is theirs, and the band itself lies lower. The check against measurements was made without the larger cells, so it doesn't test that step.", "definition": "A barrier is the step in energy that a carrier meets in passing from the first layer into the second, as the mean of the superlattice's two interfaces. For electrons it is the second layer's conduction edge less the first's, and for holes the first layer's valence edge less the second's.", "barriers_eV": {"HSE06": {"electrons": -0.007, "holes": null}, "HSE06 with spin–orbit coupling": {"electrons": -0.007, "holes": null}}, "alignment_as_calculated": null, "first_layer": {"material": "Hg0.0625Mg0.9375S0.9375Te0.0625", "cell": "one special quasirandom structure of 32 atoms, and 4 random cells of 256 for its edges", "unstrained_a_by_Vegards_law_A": 5.713, "mean_strain_in_plane_percent": -1.1, "strain_along_growth_axis_percent": 1.12, "mean_tensile_stress_in_plane_GPa": -0.9, "mean_bond_lengths_A": {"Hg–S": 2.561, "Mg–S": 2.445, "Mg–Te": 2.692}, "band_gap_eV": null, "standard_errors_of_the_random_cells_mean_eV": {"valence_edge": 0.012, "conduction_edge": 0.005, "gap": 0.014}, "HSE06_valleys_above_conduction_edge_eV": {"Γ": [0.0], "X": [0.7, 0.7, 0.66], "Δ": [0.88, 0.88, 0.85], "L": [1.87, 1.87, 1.76, 1.76]}, "splitting_of_top_two_valence_bands_from_its_parents_under_this_strain_eV": 0.077, "small_cells_own_highest_level_above_the_valence_edge_eV": null, "structure_before_relaxing": {"cell_A": [[7.99, 0.0, 0.0], [0.0, 11.3, 0.0], [0.0, 0.0, 8.133]], "symbols": ["Hg", "S", "Mg", "Te", "Mg", "S", "Mg", "S", "Mg", "S", "Mg", "S", "Mg", "S", "Mg", "S", "Mg", "S", "Mg", "S", "Mg", "S", "Mg", "S", "Mg", "S", "Mg", "S", "Mg", "S", "Mg", "S"], "positions_A": [[0.0, 0.0, 1.017], [0.0, 1.412, 3.05], [1.998, 2.825, 3.05], [1.998, 4.238, 1.017], [0.0, 0.0, 5.083], [0.0, 1.412, 7.117], [1.998, 2.825, 7.117], [1.998, 4.238, 5.083], [0.0, 5.65, 1.017], [0.0, 7.062, 3.05], [1.998, 8.475, 3.05], [1.998, 9.888, 1.017], [0.0, 5.65, 5.083], [0.0, 7.062, 7.117], [1.998, 8.475, 7.117], [1.998, 9.888, 5.083], [3.995, 0.0, 1.017], [3.995, 1.412, 3.05], [5.993, 2.825, 3.05], [5.993, 4.238, 1.017], [3.995, 0.0, 5.083], [3.995, 1.412, 7.117], [5.993, 2.825, 7.117], [5.993, 4.238, 5.083], [3.995, 5.65, 1.017], [3.995, 7.062, 3.05], [5.993, 8.475, 3.05], [5.993, 9.888, 1.017], [3.995, 5.65, 5.083], [3.995, 7.062, 7.117], [5.993, 8.475, 7.117], [5.993, 9.888, 5.083]]}, "structure_after_relaxing": {"cell_A": [[7.99, 0.0, 0.0], [0.0, 11.3, 0.0], [0.0, 0.0, 8.17]], "symbols": ["Hg", "S", "Mg", "Te", "Mg", "S", "Mg", "S", "Mg", "S", "Mg", "S", "Mg", "S", "Mg", "S", "Mg", "S", "Mg", "S", "Mg", "S", "Mg", "S", "Mg", "S", "Mg", "S", "Mg", "S", "Mg", "S"], "positions_A": [[-0.008, 0.012, 1.021], [-0.043, 1.392, 3.174], [2.002, 2.688, 3.234], [1.987, 4.219, 1.021], [-0.005, -0.082, 5.106], [-0.043, 1.392, 7.037], [2.002, 2.688, 6.978], [2.001, 4.244, 5.106], [-0.164, 5.839, 1.021], [-0.018, 7.112, 3.103], [2.004, 8.491, 3.066], [2.076, 9.822, 1.02], [-0.002, 5.673, 5.106], [-0.018, 7.112, 7.109], [2.006, 8.487, 7.144], [2.01, 9.86, 5.106], [3.996, 0.026, 1.021], [4.036, 1.352, 3.09], [5.99, 2.854, 3.068], [5.999, 4.231, 1.021], [4.003, -0.029, 5.106], [4.036, 1.352, 7.122], [5.99, 2.854, 7.144], [5.992, 4.244, 5.106], [4.155, 5.813, 1.022], [4.016, 7.092, 3.102], [5.988, 8.514, 3.104], [5.908, 9.801, 1.022], [3.998, 5.672, 5.106], [4.018, 7.09, 7.111], [5.988, 8.514, 7.109], [5.982, 9.873, 5.107]]}}, "second_layer": {"material": "In0.4375Al0.5625P", "cell": "one special quasirandom structure of 32 atoms, and 4 random cells of 256 for its edges", "unstrained_a_by_Vegards_law_A": 5.648, "mean_strain_in_plane_percent": 0.04, "strain_along_growth_axis_percent": -0.23, "mean_tensile_stress_in_plane_GPa": 0.3, "mean_bond_lengths_A": {"Al–P": 2.38, "In–P": 2.533}, "band_gap_eV": {"HSE06": 2.282, "HSE06 with spin–orbit coupling": 2.258}, "standard_errors_of_the_random_cells_mean_eV": {"valence_edge": 0.005, "conduction_edge": 0.002, "gap": 0.006}, "HSE06_valleys_above_conduction_edge_eV": {"X": [0.0, 0.0, 0.0], "Δ": [0.12, 0.12, 0.12], "Γ": [0.47], "L": [0.58, 0.58, 0.59, 0.59]}, "splitting_of_top_two_valence_bands_from_its_parents_under_this_strain_eV": 0.003, "small_cells_own_highest_level_above_the_valence_edge_eV": 0.027, "structure_before_relaxing": {"cell_A": [[7.99, 0.0, 0.0], [0.0, 11.3, 0.0], [0.0, 0.0, 7.986]], "symbols": ["In", "P", "In", "P", "Al", "P", "Al", "P", "In", "P", "In", "P", "Al", "P", "In", "P", "In", "P", "Al", "P", "Al", "P", "Al", "P", "Al", "P", "In", "P", "Al", "P", "Al", "P"], "positions_A": [[0.0, 0.0, 0.998], [0.0, 1.412, 2.995], [1.998, 2.825, 2.995], [1.998, 4.238, 0.998], [0.0, 0.0, 4.991], [0.0, 1.412, 6.988], [1.998, 2.825, 6.988], [1.998, 4.238, 4.991], [0.0, 5.65, 0.998], [0.0, 7.062, 2.995], [1.998, 8.475, 2.995], [1.998, 9.888, 0.998], [0.0, 5.65, 4.991], [0.0, 7.062, 6.988], [1.998, 8.475, 6.988], [1.998, 9.888, 4.991], [3.995, 0.0, 0.998], [3.995, 1.412, 2.995], [5.993, 2.825, 2.995], [5.993, 4.238, 0.998], [3.995, 0.0, 4.991], [3.995, 1.412, 6.988], [5.993, 2.825, 6.988], [5.993, 4.238, 4.991], [3.995, 5.65, 0.998], [3.995, 7.062, 2.995], [5.993, 8.475, 2.995], [5.993, 9.888, 0.998], [3.995, 5.65, 4.991], [3.995, 7.062, 6.988], [5.993, 8.475, 6.988], [5.993, 9.888, 4.991]]}, "structure_after_relaxing": {"cell_A": [[7.99, 0.0, 0.0], [0.0, 11.3, 0.0], [0.0, 0.0, 7.97]], "symbols": ["In", "P", "In", "P", "Al", "P", "Al", "P", "In", "P", "In", "P", "Al", "P", "In", "P", "In", "P", "Al", "P", "Al", "P", "Al", "P", "Al", "P", "In", "P", "Al", "P", "Al", "P"], "positions_A": [[-0.037, 0.055, 0.962], [-0.109, 1.441, 3.085], [2.012, 2.851, 3.04], [2.096, 4.212, 0.89], [-0.034, 0.062, 5.014], [-0.001, 1.553, 6.873], [2.012, 2.857, 6.927], [1.996, 4.349, 5.096], [-0.034, 5.593, 0.958], [0.002, 6.946, 3.095], [2.021, 8.446, 3.049], [1.998, 9.888, 1.0], [-0.032, 5.602, 5.012], [-0.107, 7.062, 6.857], [2.02, 8.446, 6.918], [2.003, 10.093, 4.985], [4.031, 0.054, 0.958], [4.106, 1.417, 3.094], [5.978, 2.844, 3.035], [5.894, 4.102, 0.995], [4.023, 0.052, 5.012], [3.995, 1.529, 6.858], [5.977, 2.85, 6.927], [5.992, 4.237, 4.982], [4.029, 5.586, 0.961], [3.997, 6.856, 2.994], [5.972, 8.446, 3.047], [5.992, 9.773, 0.894], [4.026, 5.6, 5.009], [4.108, 6.971, 6.959], [5.976, 8.448, 6.925], [5.981, 9.978, 5.098]]}}, "superlattice_before_relaxing": {"cell_A": [[7.99, 0.0, 0.0], [0.0, 11.3, 0.0], [0.0, 0.0, 32.278]], "symbols": ["Hg", "S", "Mg", "Te", "Mg", "S", "Mg", "S", "Mg", "S", "Mg", "S", "Mg", "S", "Mg", "S", "Mg", "S", "Mg", "S", "Mg", "S", "Mg", "S", "Mg", "S", "Mg", "S", "Mg", "S", "Mg", "S", "Hg", "S", "Mg", "Te", "Mg", "S", "Mg", "S", "Mg", "S", "Mg", "S", "Mg", "S", "Mg", "S", "Mg", "S", "Mg", "S", "Mg", "S", "Mg", "S", "Mg", "S", "Mg", "S", "Mg", "S", "Mg", "S", "In", "P", "In", "P", "Al", "P", "Al", "P", "In", "P", "In", "P", "Al", "P", "In", "P", "In", "P", "Al", "P", "Al", "P", "Al", "P", "Al", "P", "In", "P", "Al", "P", "Al", "P", "In", "P", "In", "P", "Al", "P", "Al", "P", "In", "P", "In", "P", "Al", "P", "In", "P", "In", "P", "Al", "P", "Al", "P", "Al", "P", "Al", "P", "In", "P", "Al", "P", "Al", "P"], "positions_A": [[7.983, 0.012, 1.021], [7.947, 1.392, 3.174], [2.002, 2.688, 3.234], [1.987, 4.219, 1.021], [7.985, 11.218, 5.106], [7.947, 1.392, 7.037], [2.002, 2.688, 6.978], [2.001, 4.244, 5.106], [7.826, 5.839, 1.021], [7.972, 7.112, 3.103], [2.004, 8.491, 3.066], [2.076, 9.822, 1.02], [7.989, 5.673, 5.106], [7.972, 7.112, 7.109], [2.006, 8.487, 7.144], [2.01, 9.86, 5.106], [3.996, 0.026, 1.021], [4.036, 1.352, 3.09], [5.99, 2.854, 3.068], [5.999, 4.231, 1.021], [4.003, 11.271, 5.106], [4.036, 1.352, 7.122], [5.99, 2.854, 7.144], [5.992, 4.244, 5.106], [4.155, 5.813, 1.022], [4.016, 7.092, 3.102], [5.988, 8.514, 3.104], [5.908, 9.801, 1.022], [3.998, 5.672, 5.106], [4.018, 7.09, 7.111], [5.988, 8.514, 7.109], [5.982, 9.873, 5.107], [7.983, 0.012, 9.19], [7.947, 1.392, 11.344], [2.002, 2.688, 11.403], [1.987, 4.219, 9.191], [7.985, 11.218, 13.276], [7.947, 1.392, 15.207], [2.002, 2.688, 15.148], [2.001, 4.244, 13.276], [7.826, 5.839, 9.191], [7.972, 7.112, 11.272], [2.004, 8.491, 11.236], [2.076, 9.822, 9.189], [7.989, 5.673, 13.276], [7.972, 7.112, 15.279], [2.006, 8.487, 15.314], [2.01, 9.86, 13.276], [3.996, 0.026, 9.191], [4.036, 1.352, 11.26], [5.99, 2.854, 11.237], [5.999, 4.231, 9.191], [4.003, 11.271, 13.275], [4.036, 1.352, 15.291], [5.99, 2.854, 15.313], [5.992, 4.244, 13.275], [4.155, 5.813, 9.192], [4.016, 7.092, 11.272], [5.988, 8.514, 11.274], [5.908, 9.801, 9.191], [3.998, 5.672, 13.276], [4.018, 7.09, 15.28], [5.988, 8.514, 15.279], [5.982, 9.873, 13.276], [7.953, 0.055, 17.301], [7.881, 1.441, 19.425], [2.012, 2.851, 19.379], [2.096, 4.212, 17.229], [7.957, 0.062, 21.354], [7.989, 1.553, 23.213], [2.012, 2.857, 23.266], [1.996, 4.349, 21.435], [7.957, 5.593, 17.297], [0.002, 6.946, 19.434], [2.021, 8.446, 19.389], [1.998, 9.888, 17.339], [7.958, 5.602, 21.351], [7.883, 7.062, 23.196], [2.02, 8.446, 23.257], [2.003, 10.093, 21.324], [4.031, 0.054, 17.298], [4.106, 1.417, 19.433], [5.978, 2.844, 19.374], [5.894, 4.102, 17.335], [4.023, 0.052, 21.351], [3.995, 1.529, 23.197], [5.977, 2.85, 23.266], [5.992, 4.237, 21.321], [4.029, 5.586, 17.301], [3.997, 6.856, 19.333], [5.972, 8.446, 19.386], [5.992, 9.773, 17.233], [4.026, 5.6, 21.348], [4.108, 6.971, 23.299], [5.976, 8.448, 23.265], [5.981, 9.978, 21.437], [7.953, 0.055, 25.27], [7.881, 1.441, 27.394], [2.012, 2.851, 27.349], [2.096, 4.212, 25.199], [7.957, 0.062, 29.323], [7.989, 1.553, 31.182], [2.012, 2.857, 31.236], [1.996, 4.349, 29.405], [7.957, 5.593, 25.267], [0.002, 6.946, 27.404], [2.021, 8.446, 27.358], [1.998, 9.888, 25.308], [7.958, 5.602, 29.321], [7.883, 7.062, 31.166], [2.02, 8.446, 31.227], [2.003, 10.093, 29.293], [4.031, 0.054, 25.267], [4.106, 1.417, 27.403], [5.978, 2.844, 27.344], [5.894, 4.102, 25.304], [4.023, 0.052, 29.321], [3.995, 1.529, 31.166], [5.977, 2.85, 31.236], [5.992, 4.237, 29.291], [4.029, 5.586, 25.27], [3.997, 6.856, 27.302], [5.972, 8.446, 27.356], [5.992, 9.773, 25.202], [4.026, 5.6, 29.317], [4.108, 6.971, 31.268], [5.976, 8.448, 31.234], [5.981, 9.978, 29.406]]}, "superlattice_after_relaxing": {"cell_A": [[7.99, 0.0, 0.0], [0.0, 11.3, 0.0], [0.0, 0.0, 32.278]], "symbols": ["Hg", "S", "Mg", "Te", "Mg", "S", "Mg", "S", "Mg", "S", "Mg", "S", "Mg", "S", "Mg", "S", "Mg", "S", "Mg", "S", "Mg", "S", "Mg", "S", "Mg", "S", "Mg", "S", "Mg", "S", "Mg", "S", "Hg", "S", "Mg", "Te", "Mg", "S", "Mg", "S", "Mg", "S", "Mg", "S", "Mg", "S", "Mg", "S", "Mg", "S", "Mg", "S", "Mg", "S", "Mg", "S", "Mg", "S", "Mg", "S", "Mg", "S", "Mg", "S", "In", "P", "In", "P", "Al", "P", "Al", "P", "In", "P", "In", "P", "Al", "P", "In", "P", "In", "P", "Al", "P", "Al", "P", "Al", "P", "Al", "P", "In", "P", "Al", "P", "Al", "P", "In", "P", "In", "P", "Al", "P", "Al", "P", "In", "P", "In", "P", "Al", "P", "In", "P", "In", "P", "Al", "P", "Al", "P", "Al", "P", "Al", "P", "In", "P", "Al", "P", "Al", "P"], "positions_A": [[8.022, 0.189, 0.787], [7.945, 1.277, 3.178], [2.002, 2.547, 3.264], [1.993, 4.159, 1.076], [7.971, 11.117, 5.105], [7.947, 1.301, 7.035], [2.012, 2.591, 6.974], [2.007, 4.141, 5.098], [7.801, 5.762, 1.03], [7.959, 6.992, 3.125], [1.996, 8.368, 3.1], [2.036, 9.825, 1.143], [7.981, 5.543, 5.112], [7.966, 6.984, 7.103], [2.003, 8.352, 7.132], [2.004, 9.752, 5.124], [3.999, -0.021, 1.009], [4.041, 1.24, 3.121], [5.99, 2.712, 3.069], [5.985, 4.094, 0.969], [4.016, 11.141, 5.115], [4.033, 1.243, 7.111], [5.973, 2.749, 7.113], [5.985, 4.131, 5.075], [4.172, 5.775, 0.992], [4.027, 6.99, 3.103], [5.994, 8.425, 3.043], [5.954, 9.759, 0.957], [4.007, 5.558, 5.102], [4.018, 6.964, 7.115], [5.985, 8.394, 7.097], [5.987, 9.743, 5.08], [7.996, -0.078, 9.197], [7.944, 1.281, 11.367], [2.018, 2.556, 11.431], [1.991, 4.088, 9.211], [7.982, 11.133, 13.328], [7.986, 1.393, 15.227], [2.013, 2.778, 15.271], [2.002, 4.148, 13.264], [7.83, 5.698, 9.17], [7.96, 7.006, 11.226], [2.001, 8.365, 11.207], [2.076, 9.702, 9.168], [7.988, 5.532, 13.186], [7.995, 6.942, 15.199], [2.01, 8.345, 15.236], [2.007, 9.746, 13.226], [3.994, -0.093, 9.17], [4.041, 1.221, 11.241], [5.976, 2.73, 11.201], [5.986, 4.116, 9.164], [4.01, 11.145, 13.259], [4.001, 1.359, 15.182], [5.977, 2.799, 15.258], [5.99, 4.14, 13.203], [4.143, 5.702, 9.207], [4.021, 6.985, 11.295], [5.985, 8.424, 11.24], [5.912, 9.701, 9.162], [4.002, 5.53, 13.276], [4.007, 6.871, 15.386], [5.995, 8.328, 15.256], [5.988, 9.743, 13.274], [7.972, 0.035, 17.408], [7.886, 1.557, 19.424], [2.018, 2.968, 19.403], [2.111, 4.278, 17.252], [7.959, 0.178, 21.358], [7.99, 1.667, 23.214], [2.013, 2.971, 23.277], [1.997, 4.465, 21.455], [7.976, 5.595, 17.399], [0.004, 7.077, 19.442], [2.024, 8.58, 19.345], [1.997, 9.884, 17.192], [7.957, 5.719, 21.359], [7.881, 7.176, 23.21], [2.019, 8.561, 23.26], [2.002, 10.203, 21.313], [4.017, 0.03, 17.383], [4.103, 1.52, 19.428], [5.973, 2.964, 19.379], [5.88, 4.197, 17.358], [4.023, 0.165, 21.361], [3.995, 1.64, 23.21], [5.977, 2.965, 23.283], [5.991, 4.344, 21.338], [4.011, 5.628, 17.385], [3.995, 6.984, 19.347], [5.969, 8.572, 19.404], [5.997, 9.833, 17.225], [4.027, 5.716, 21.353], [4.111, 7.089, 23.297], [5.977, 8.566, 23.282], [5.983, 10.097, 21.459], [7.953, 0.164, 25.265], [7.884, 1.569, 27.376], [2.016, 2.982, 27.348], [2.096, 4.332, 25.201], [7.947, 0.158, 29.273], [7.965, 1.645, 31.107], [2.043, 2.834, 31.117], [2.001, 4.465, 29.42], [7.957, 5.714, 25.289], [0.007, 7.045, 27.443], [2.021, 8.561, 27.393], [1.997, 9.995, 25.328], [7.951, 5.732, 29.391], [7.85, 7.17, 31.258], [1.992, 8.518, 31.232], [2.002, 10.218, 29.341], [4.031, 0.165, 25.287], [4.102, 1.533, 27.424], [5.974, 2.963, 27.362], [5.894, 4.219, 25.32], [4.036, 0.179, 29.354], [4.014, 1.535, 31.275], [5.943, 2.917, 31.224], [5.985, 4.352, 29.324], [4.029, 5.702, 25.261], [3.992, 6.964, 27.287], [5.973, 8.542, 27.381], [5.992, 9.88, 25.229], [4.028, 5.738, 29.313], [4.124, 7.163, 31.192], [5.985, 8.59, 31.235], [5.986, 10.102, 29.409]]}, "notes_on_the_results": {"why_null": "Values of holes, alignment_as_calculated, band_gap_eV and small_cells_own_highest_level_above_the_valence_edge_eV that aren't known to be sound are left out."}, "run_times": ["r²SCAN+rVV10 relaxation of the 32-atom cell in our DFT code, 2 runs (32 atoms): 25 to 32 s each on 16 vCPUs (Intel Xeon).", "HSE06 levels of the 32-atom cell in our DFT code, 2 runs (32 atoms): 19 to 70 s each on 16 vCPUs (AMD EPYC, Intel Xeon).", "r²SCAN+rVV10 relaxation of a random cell of 256 atoms in our DFT code, 8 runs (256 atoms): 72 to 760 s each on 32 vCPUs (AMD EPYC, Intel Xeon).", "HSE06 levels of a random cell of 256 atoms in our DFT code, 8 runs (256 atoms): 18 to 38 s each on one H100."]}